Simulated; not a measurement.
{"formula": "Ba3MgMo2O9", "space_group": "C2", "property": "magnetic ground state among collinear orders", "method": {"name": "r²SCAN+U (U = 2.7 eV on Mo)", "program": "dft", "known_error": "On oxides and halides with a U in our tests, it told rightly whether a magnet has a net moment or is an antiferromagnet in 158 of 184, missed measured ordered moments by 0.3 μB on average, and gave an order to 10 of 11 that really have none. Its competing phases and elements may have used one too. Put on one zero, their energies agreed within 0.13 meV per atom in nine of ten, but about one magnetic run in fifty ended in another state."}, "notes": ["The moments are spins alone, and a site's is that within a sphere whose radius is about 0.4 of its atom's shortest bond. That holds only a third to three quarters of a 4d or 5d ion's spin.", "A label such as O3 counts that element's sites, in the structure's order.", "The gap in r²SCAN+U may be too narrow, but a U on Mo or W can also open a gap in a crystal that is really a metal.", "A U can give moments to a compound with one d electron that really has none, as it does the metal SrVO₃, and VO₂, whose ions really pair.", "With a U, an order of the d orbitals can distort a crystal far more than it really does."], "caution": "Some of these results are doubtful; see the notes after them.", "structure": {"cell": {"a": 10.031, "b": 5.716, "c": 7.052, "beta": 90.93}, "sites": [["Ba", "2a", 0, 0, 0], ["Ba", "4c", 0.1665, 0.4946, 0.3361], ["Mg", "2b", 0, 0.9993, 0.5], ["Mo", "4c", 0.1658, 0.4945, 0.8248], ["O", "2a", 0, 0.4987, 0], ["O", "4c", 0.0862, 0.2519, 0.6735], ["O", "4c", 0.0877, 0.736, 0.681], ["O", "4c", 0.1726, 0.9913, 0.3285], ["O", "4c", 0.247, 0.2735, 0.0012]], "relaxed_in": "r²SCAN+U (U = 2.7 eV on Mo)", "starting_structure": "a calculated one from the Alexandria database"}, "values": {"magnetic_order": "antiferromagnetic", "kind_of_order_is_decided_in_this_method": true, "net_moment_μB_per_formula_unit": 0.0, "site_moments_μB": {"Mo": [0.49, -0.49], "O3": [0.04, -0.04], "O2": [0.04, -0.04], "O4": [0.05, -0.05]}, "list_of_orders": [{"order": "the ground state's order (spins opposed in none of the Mo–Mo pairs at 4.13 Å, all at 4.17 Å and all at 5.62 Å)", "energy_meV_per_magnetic_atom": -7.1}, {"order": "spins opposed in all of the Mo–Mo pairs at 4.13 Å, none at 4.17 Å and all at 5.62 Å", "energy_meV_per_magnetic_atom": -5.7}, {"order": "spins opposed in none of the Mo–Mo pairs at 4.13 Å, all at 4.17 Å and none at 5.62 Å", "energy_meV_per_magnetic_atom": -4.6}, {"order": "spins opposed in all of the Mo–Mo pairs at 4.13 Å, none at 4.17 Å and none at 5.62 Å", "energy_meV_per_magnetic_atom": -2.9}, {"order": "parallel spins", "energy_meV_per_magnetic_atom": 0}, {"order": "spins opposed in all of the Mo–Mo pairs at 4.13 Å, all at 4.17 Å and none at 5.62 Å", "energy_meV_per_magnetic_atom": 15.4}]}, "ground_state": {"method": "r²SCAN+U", "program": "dft", "energy_above_hull_meV_per_atom": 12}, "notes_on_the_results": {"notes": ["By their coarse meshes of k-points, the list's energies can be several meV off.", "The crystal's relaxation began in space group P-3m1 with 15 atoms in the primitive cell, and didn't keep that symmetry.", "Spins are parallel out to 4.12 Å, and opposed in all of the Mo–Mo pairs at 4.18 Å and in all at 5.62 Å. The spins form (100) layers 1.7 to 3.3 Å apart, two up and two down. The pairs that O bridges at over 140° are Mo–O–Mo at 4.12 Å (174°), all parallel; and Mo–O–Mo at 4.18 Å (179°), all opposed.", "This is the lowest state found from ten collinear starts. The list's distances and energies, per Mo, are from rougher runs with fewer k-points, on the structure relaxed from parallel spins. With the two compared states relaxed and with the full k-points, this state lies 7.3 meV per Mo below parallel spins. The list leaves out further states, from +2.1 up.", "The electrons with a U may settle in several states, and this is the lowest that a search found in this cell. The orbitals with a U have less symmetry than the starting structure, and the atoms were free to follow. A run that starts from free atoms' orbitals, with high parallel spins, ends instead in a metal. That lies 4 meV per atom above the lowest state that a search of the orbitals finds, with both on a starting guess that a learned potential had relaxed and DFT hadn't."]}}